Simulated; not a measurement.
{"formula": "K2HgSn", "space_group": "Cmcm", "property": "Mössbauer parameters", "of": {"nucleus": "119Sn"}, "method": {"name": "r²SCAN", "program": "dft", "known_error": "In our tests its isomer shifts missed 27 measured ones by 0.12 mm/s on average, and its splittings were typically a quarter off, and too large for tin(II)."}, "notes": ["The parameters are for atoms at rest. Velocities are for the γ ray of 23.87 keV. The splitting has the sign of eQVzz, for the excited level's tabulated quadrupole moment Q of −132 mb (Stone, IAEA, INDC(NDS)-0833, 2021).", "The isomer shift is against CaSnO₃ or SnO₂, from the density at the nucleus by a straight line that is fitted to the measured shifts of 27 sites. How well it ranks similar crystals hasn't been tested.", "Spin–orbit coupling is left out, which can move the gradients at and beside Hg and Sn. In our tests it moved some heavy elements' by next to nothing, and Bi's in Bi₂Se₃ by over half."], "caution": "The crystal's structure or ground state is in some doubt; see the notes after the results.", "structure": {"cell": {"a": 10.872, "b": 8.327, "c": 6.649}, "sites": [["K", "8g", 0.1717, 0.3472, 0.25], ["Hg", "4a", 0, 0, 0], ["Sn", "4c", 0, 0.7328, 0.25]], "relaxed_in": "r²SCAN", "starting_structure": "a calculated one from the Alexandria database"}, "values": {"sites": {"Sn": {"isomer_shift_mm_per_s": 2.1, "quadrupole_splitting_mm_per_s": 0.75, "Vzz_1e21_V_per_m2": -9.0, "asymmetry": 0.08, "Vzz_axis": "along a"}}}, "ground_state": {"method": "r²SCAN", "program": "dft", "energy_above_hull_meV_per_atom": 0, "magnetic_order": "none"}, "notes_on_the_results": {"notes": ["By Löwdin's projections, Sn's valence shell holds 1.73 s and 3.83 p electrons, of which the p orbital along the axis of Vzz holds 1.41 electrons, and the two across it 1.21 each on average. These counts move charge from anions to cations, so they compare only between sites with like neighbours, and to about 0.03 electron. In our tests such counts followed large changes of a gradient, but not always those of about 10%. In a few test crystals an s electron was worth about +3.6 mm/s of shift, and a p electron −0.4.", "The remaining notes are on the crystal's structure and ground state.", "In r²SCAN, a gap as narrow as this crystal's is often half the real one, or less."]}, "run_times": {"this_property": ["r²SCAN single point with electric field gradients (8 atoms, 144 k-points): 7 s on 4 vCPUs (AMD EPYC).", "r²SCAN single point (8 atoms, 144 k-points): 10 s on 4 vCPUs (AMD EPYC).", "Together these used 68 vCPU-seconds."]}}